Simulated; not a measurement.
{"formula": "BaNiH6", "space_group": "R-3m", "property": "relaxed structure and formation energy", "method": {"name": "r²SCAN", "program": "dft", "known_error": "On compounds other than oxides and halides in our tests, it missed measured formation enthalpies by 0.06 eV per atom and volumes by 1.6% on average. Its competing phases and elements may have used any of our builds. Put on one zero, their energies agreed within 0.13 meV per atom in nine of ten, but about one magnetic run in fifty ended in another state."}, "notes": ["A learned potential took the relaxation's first steps, and DFT finished it. No distortion of lower symmetry was looked for, except any that an order of spins or orbitals brings, so the crystal may be unstable against one.", "The hull is built from a list of measured and predicted phases of these elements, in the same method. Most of those were relaxed by a learned potential and then loosely by DFT, which in a few left the potential's cell as it was.", "In our tests the cohesive energies of 22 transition metals missed by 0.4 eV per atom on average, and a compound carries its elements' errors in proportion.", "The formation energy leaves out zero-point energy, which matters with so much hydrogen.", "The formation energy is relative to bcc Ba, ferromagnetic fcc Ni and H₂ molecules.", "Our list of phases has no other structure of this formula, so none was compared.", "The gap in r²SCAN is typically 20 to 30% too narrow, by our tests."], "structure": {"cell": {"a": 4.977, "c": 12.229}, "sites": [["Ba", "3a", 0, 0, 0], ["Ni", "3b", 0, 0, 0.5], ["H", "18h", 0.1432, 0.8568, 0.4322]], "relaxed_in": "r²SCAN", "before_relaxation": {"source": "a calculated one from the Alexandria database", "space_group": "R-3m", "cell": {"a": 5.01, "c": 12.248}, "sites": [["Ba", "3a", 0, 0, 0], ["Ni", "3b", 0, 0, 0.5], ["H", "18h", 0.1442, 0.8558, 0.4316]]}}, "values": {"formation_energy_eV_per_atom": -0.345, "energy_above_hull_meV_per_atom": 0, "cohesive_energy_eV_per_atom": 2.93, "band_gap_eV": 2.63, "gap_is_direct": false, "least_direct_gap_eV": 2.87, "density_g_per_cm3": 3.84, "volume_Å3_per_atom": 10.93, "magnetic_order": "none", "dimensions_of_bonding": 3, "is_polar": false, "nearest_neighbours_Å": {"Ni–H": 1.49, "Ba–H": 2.77}, "neighbours": {"Ba": "18 H (12 at 2.77 and 6 at 3.30 Å)", "Ni": "6 H at 1.49 Å [NiH₆ octahedron]", "H": "1 Ni at 1.49 Å and 3 Ba (2 at 2.77 and 1 at 3.30 Å)"}, "shortest_distances_of_other_pairs_Å": {"Ba–Ni": 3.52}, "lowest_mixture_of_other_formulas": [{"formula": "BaNi2H6", "space_group": "P6/mmm", "share_of_atoms": 0.375, "formation_energy_eV_per_atom": -0.333, "structure_is_by_analogy": true}, {"formula": "Ba2NiH6", "space_group": "Cmce", "share_of_atoms": 0.375, "formation_energy_eV_per_atom": -0.514, "structure_is_by_analogy": true}, {"formula": "H2", "share_of_atoms": 0.25}], "energy_above_that_mixture_meV_per_atom": -28}, "notes_on_the_results": {"notes": ["Through its 18 H, Ba shares faces with 6 Ba and 6 Ni, and edges with 6 Ba. Through its 6 H, Ni shares faces with 6 Ba.", "The relaxed crystal is itself among the listed phases, one from Alexandria.", "No moments survive from a start with parallel spins.", "The band gap is indirect, from Γ to the zone-boundary point k = (0, 0.5, 1). The least direct gap lies at the zone-boundary point k = (0, 0.5, 1). Here k is in the reciprocal axes of the conventional cell."]}, "run_times": {"relaxation_and_ground_state": ["The learned potential PET-OMat, first guess at the structure, which DFT may not use (8 atoms): 8 s on 4 vCPUs (AMD EPYC).", "r²SCAN single point, 2 runs (8 atoms): 6 s (5×5×5 k-mesh, spin-polarised) and 7 s (432 k-points) on 4 vCPUs (Intel Xeon).", "r²SCAN relaxation (8 atoms, 5×5×5 k-mesh, 6 steps): 8 s on 4 vCPUs (AMD EPYC).", "r²SCAN single point with band energies, 3 runs (8 atoms, 5×5×5 k-mesh): from 4 s (bands at 15 k-points) to 7 s (bands at 101 k-points) on 4 vCPUs, summing to 16 s.", "Together these used 3.0 vCPU-minutes."]}}